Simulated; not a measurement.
{"formula": "BaCa2MgSi2O8", "space_group": "P-3", "property": "shifts of the vibrations at Γ with pressure", "method": {"name": "harmonic modes at Γ, from force constants by perturbation theory in r²SCAN, in cells with 2% less and more volume, with the shape and atoms relaxed", "program": "The DFT code, with our own scripts for the modes and their slopes", "known_error": "In our tests on 14 insulators without moments, half of 62 measured slopes, all under 10 cm⁻¹ per GPa, were met within 0.4, and nine in ten within 1.1."}, "notes": ["A Grüneisen parameter is −d ln ν/d ln V, and a slope is that times the frequency over the bulk modulus, both at zero pressure and 0 K.", "In our tests, two codes' Grüneisen parameters differed by up to 0.15 for lines above 170 cm⁻¹, and mostly by up to 0.4 for those from 90 to 150, and none under 90 was compared. For a line near 90 cm⁻¹ that pressure softens fast, they were −5.9 and −4.4.", "Polar modes are taken at their transverse frequencies.", "The remaining notes are on the crystal's structure and ground state.", "The gap in r²SCAN is typically 20 to 30% too narrow, by our tests."], "caution": "The crystal's structure or ground state is in some doubt; see the notes after the results.", "structure": {"cell": {"a": 5.425, "c": 6.8}, "sites": [["Ba", "1a", 0, 0, 0], ["Ca", "2d", "1/3", "2/3", 0.3407], ["Mg", "1b", 0, 0, 0.5], ["Si", "2d", "1/3", "2/3", 0.7727], ["O", "2d", "1/3", "2/3", 0.0085], ["O", "6g", 0.1163, 0.3544, 0.6752]], "relaxed_in": "r²SCAN", "starting_structure": "a measured one from the Crystallography Open Database"}, "values": {"highest_mode_slope_cm-1_per_GPa": 5.8, "highest_mode_gruneisen_parameter": 0.67, "least_gruneisen_parameter_of_modes_from_50_cm-1": 0.39, "modes": [{"frequency_cm-1": 89, "symmetry": "Eu", "allowed_in": "infrared", "gruneisen_parameter": 3.3, "slope_cm-1_per_GPa": 2.5, "kinetic_energy_and_motion": "Ba 60%, O 27%"}, {"frequency_cm-1": 140, "symmetry": "Eg", "allowed_in": "Raman", "gruneisen_parameter": 2.6, "slope_cm-1_per_GPa": 3.2, "kinetic_energy_and_motion": "O 60%, Ca 29%"}, {"frequency_cm-1": 161, "symmetry": "Au", "allowed_in": "infrared", "gruneisen_parameter": 2.3, "slope_cm-1_per_GPa": 3.2, "kinetic_energy_and_motion": "Ba 63%, Ca 17%"}, {"frequency_cm-1": 182, "symmetry": "Ag", "allowed_in": "Raman", "gruneisen_parameter": 1.69, "slope_cm-1_per_GPa": 2.7, "kinetic_energy_and_motion": "Ca 75%"}, {"frequency_cm-1": 189, "symmetry": "Eu", "allowed_in": "infrared", "gruneisen_parameter": 1.28, "slope_cm-1_per_GPa": 2.1, "kinetic_energy_and_motion": "O 82%; turns SiO₄ groups"}, {"frequency_cm-1": 215, "symmetry": "Eu", "allowed_in": "infrared", "gruneisen_parameter": 1.97, "slope_cm-1_per_GPa": 3.7, "kinetic_energy_and_motion": "Ca 64%, O 29%"}, {"frequency_cm-1": 219, "symmetry": "Eg", "allowed_in": "Raman", "gruneisen_parameter": 1.2, "slope_cm-1_per_GPa": 2.3, "kinetic_energy_and_motion": "O 57%, Ca 38%"}, {"frequency_cm-1": 226, "symmetry": "Ag", "allowed_in": "Raman", "gruneisen_parameter": 0.92, "slope_cm-1_per_GPa": 1.8, "kinetic_energy_and_motion": "O 89%; turns SiO₄ groups"}, {"frequency_cm-1": 238, "symmetry": "Au", "allowed_in": "infrared", "gruneisen_parameter": 2.39, "slope_cm-1_per_GPa": 5.0, "kinetic_energy_and_motion": "Ca 55%, O 30%"}, {"frequency_cm-1": 238, "symmetry": "Eg", "allowed_in": "Raman", "gruneisen_parameter": 1.64, "slope_cm-1_per_GPa": 3.4, "kinetic_energy_and_motion": "O 55%, Ca 32%"}, {"frequency_cm-1": 261, "symmetry": "Au", "allowed_in": "infrared", "gruneisen_parameter": 1.03, "slope_cm-1_per_GPa": 2.4, "kinetic_energy_and_motion": "O 97%; turns SiO₄ groups"}, {"frequency_cm-1": 309, "symmetry": "Ag", "allowed_in": "Raman", "gruneisen_parameter": 1.89, "slope_cm-1_per_GPa": 5.1, "kinetic_energy_and_motion": "O 68%, Si 25%; shifts SiO₄ groups"}, {"frequency_cm-1": 335, "symmetry": "Eu", "allowed_in": "infrared", "gruneisen_parameter": 1.2, "slope_cm-1_per_GPa": 3.5, "kinetic_energy_and_motion": "Mg 53%, O 41%"}, {"frequency_cm-1": 373, "symmetry": "Au", "allowed_in": "infrared", "gruneisen_parameter": 1.77, "slope_cm-1_per_GPa": 5.8, "kinetic_energy_and_motion": "Mg 82%; stretches Mg–O"}, {"frequency_cm-1": 384, "symmetry": "Eu", "allowed_in": "infrared", "gruneisen_parameter": 1.24, "slope_cm-1_per_GPa": 4.1, "kinetic_energy_and_motion": "O 69%, Mg 29%; bends SiO₄ groups"}, {"frequency_cm-1": 401, "symmetry": "Eg", "allowed_in": "Raman", "gruneisen_parameter": 0.67, "slope_cm-1_per_GPa": 2.3, "kinetic_energy_and_motion": "O 96%; bends SiO₄ groups"}, {"frequency_cm-1": 512, "symmetry": "Au", "allowed_in": "infrared", "gruneisen_parameter": 0.52, "slope_cm-1_per_GPa": 2.3, "kinetic_energy_and_motion": "O 63%, Si 33%; bends SiO₄ groups"}, {"frequency_cm-1": 514, "symmetry": "Eu", "allowed_in": "infrared", "gruneisen_parameter": 0.54, "slope_cm-1_per_GPa": 2.4, "kinetic_energy_and_motion": "O 61%, Si 34%; bends SiO₄ groups"}, {"frequency_cm-1": 521, "symmetry": "Eg", "allowed_in": "Raman", "gruneisen_parameter": 0.39, "slope_cm-1_per_GPa": 1.8, "kinetic_energy_and_motion": "O 74%, Si 25%; bends SiO₄ groups"}, {"frequency_cm-1": 562, "symmetry": "Ag", "allowed_in": "Raman", "gruneisen_parameter": 0.65, "slope_cm-1_per_GPa": 3.2, "kinetic_energy_and_motion": "O 76%, Si 17%; bends SiO₄ groups"}, {"frequency_cm-1": 862, "symmetry": "Eg", "allowed_in": "Raman", "gruneisen_parameter": 0.78, "slope_cm-1_per_GPa": 5.9, "kinetic_energy_and_motion": "O 59%, Si 41%; stretches Si–O antisymmetrically"}, {"frequency_cm-1": 866, "symmetry": "Au", "allowed_in": "infrared", "gruneisen_parameter": 0.82, "slope_cm-1_per_GPa": 6.2, "kinetic_energy_and_motion": "O 97%; stretches Si–O symmetrically"}, {"frequency_cm-1": 876, "symmetry": "Ag", "allowed_in": "Raman", "gruneisen_parameter": 0.73, "slope_cm-1_per_GPa": 5.6, "kinetic_energy_and_motion": "O 100%; stretches Si–O symmetrically"}, {"frequency_cm-1": 882, "symmetry": "Eu", "allowed_in": "infrared", "gruneisen_parameter": 0.77, "slope_cm-1_per_GPa": 5.9, "kinetic_energy_and_motion": "O 61%, Si 39%; stretches Si–O antisymmetrically"}, {"frequency_cm-1": 997, "symmetry": "Au", "allowed_in": "infrared", "gruneisen_parameter": 0.64, "slope_cm-1_per_GPa": 5.6, "kinetic_energy_and_motion": "O 59%, Si 41%; stretches Si–O antisymmetrically"}, {"frequency_cm-1": 1006, "symmetry": "Ag", "allowed_in": "Raman", "gruneisen_parameter": 0.67, "slope_cm-1_per_GPa": 5.8, "kinetic_energy_and_motion": "O 53%, Si 47%; stretches Si–O antisymmetrically"}], "bulk_modulus_GPa": 115, "percent_change_of_axes_for_1_percent_of_volume": {"a": 0.34, "c": 0.32}}, "ground_state": {"method": "r²SCAN", "program": "dft", "energy_above_hull_meV_per_atom": 0, "magnetic_order": "none"}, "notes_on_the_results": {"notes": ["A separate calculation of its harmonic spectrum, by frozen waves, found no imaginary mode at its own wavevectors.", "The remaining notes are on the crystal's structure and ground state.", "Learned potentials relaxed some other structures of this formula and put them higher, and DFT didn't calculate them, so one may still be lower."]}, "run_times": {"this_property": ["r²SCAN relaxation in a fixed cell, 5 runs (14 atoms, 294 k-points): from 8 s (3 steps) to 22 s (5 steps) on 16 vCPUs (AMD EPYC), summing to 69 s.", "r²SCAN DFPT Γ-point phonons with their ground state, 3 runs (14 atoms, 72 k-points): 17 to 18 s each on 16 vCPUs (AMD EPYC), summing to 52 s.", "Together these used 32 vCPU-minutes."]}}